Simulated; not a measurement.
{"material": "I4/mmm Mn₃Ga(100) on P6/mmm YCo₅(10-10)", "family": "joints between two conductors", "design": {"substrate": "YCo5", "film": "Mn3Ga", "fit": 1}, "method": "One abrupt interface between two stoichiometric slabs in vacuum, at 0 K, with the film strained to the substrate. Indices are on the axes of each space group's standard setting. Each crystal was relaxed beforehand in r²SCAN+rVV10 in VASP. The learned potential PET-MAD ranked its faces and endings, and with D3 chose the arrangement, and but for magnetic metals and some other magnets set the film's thinning and inner displacements and each slab's far face, which DFT holds as they are. r²SCAN+rVV10 in our DFT code (PAW, 480 eV, dipole correction) relaxed up to 6 Å on each side of the interface, and the same atoms of each slab alone, for up to three pairs of endings. The values are those of the pair with the highest work of separation less the cost of its two cuts, which is the potential's less what the bare slabs gain in DFT.", "check_against_measurements": {"summary": "The works were compared with published values for 30 pairs. The 6 pairs of solid elements, whose values rest on estimated surface energies, were 0.27 J/m² off (root mean square), but the 24 of a metal on a carbide, nitride or boride, mostly measured as liquid drops and then raised by 28% (the median by which the solid metals' calculated surface energies exceed their liquids' measured surface tensions), were 1.3 J/m² too high on average, and their differences hardly beat predicting none (1.15 against 1.26 J/m²). The work functions of 41 faces, nearly all of elements, were 0.31 eV off, and 0.11 eV too low on average. Works between other compounds, and the distance, are unchecked. About a fifth of the library was added after this comparison: most of its magnets, ordered alloys and semimetals, every crystal of over 24 atoms, and those with Pr, Nd or a noble gas.", "properties": {"work of separation": {"bar": "missed, with an error in a change of 1.18 J/m², against a bar of 0.45 and 1.44 for predicting no change", "least_change_taken_as_resolved": "1.45 J/m²"}, "contact potential": {"bar": "missed, with an error in a change of 0.41 eV, against a bar of 0.30 and 0.82 for predicting no change", "least_change_taken_as_resolved": "0.45 eV"}}}, "warnings": ["r²SCAN often makes a magnetic metal's moments too large, as it may YCo₅'s.", "r²SCAN often makes a magnetic metal's moments too large, as it may Mn₃Ga's.", "Only one relative direction of the two magnets' spins was tried, with their net moments parallel.", "Nothing tests how far the two crystals would react in time, or whether this interface could be grown. Other faces, endings or oxygen contents can give very different values."], "substrate": {"formula": "YCo5", "space_group": "P6/mmm", "lattice_lengths_A": [4.921, 4.921, 3.888], "face": "(10-10)", "cells_in_the_ending": 1, "outer_planes_before_relaxing": "Co, Co₂ at 0.7 Å, Co at 1.4 Å, YCo at 2.8 Å", "on_the_relaxed_bare_face": "each element's outermost atom lies at a depth of 0.0 Å for Co and 2.7 Å for Y", "bare_work_function_eV": 4.89}, "film": {"formula": "Mn3Ga", "space_group": "I4/mmm", "lattice_lengths_A": [3.802, 3.802, 7.279], "face": "(100)", "cells_in_the_ending": 1, "outer_planes_before_relaxing": "Mn₃Ga, Mn₃Ga at 1.9 Å", "on_the_relaxed_bare_face": "each element's outermost atom lies at a depth of 0.0 Å for Mn and 0.0 Å for Ga", "note": "The lattice lengths are the unstrained crystal's, and the bare levels the strained film's.", "bare_work_function_eV": 4.36}, "fit": "2 cells of Mn₃Ga(100) on 3 of YCo₅(10-10), with [010] along [0001], in 57.4 Å² and 110 atoms; the film is strained by +2.2% and +1.4% in the plane and −2.0% along its normal", "values": {"work_of_separation_J_per_m2": 3.55, "shortest_distance_across_A": 2.33, "contact_potential_eV": -0.53}, "standard_errors": {}, "definitions": {"work_of_separation_J_per_m2": "The energy to part the interface into two relaxed slabs, with the film still strained.", "shortest_distance_across_A": "The shortest distance between an atom of the substrate and one of the film.", "contact_potential_eV": "The film's work function less the substrate's, on the bare faces that join."}, "search": ["the learned potential PET-MAD, with D3's dispersion, relaxed 32 placings of 2 pairs of endings, and has a work of separation of 4.56 J/m² for this one", "YCo₅ ends, before relaxing and in one cell of its face, in Co, Co₂ at 0.7 Å, Co at 1.4 Å, YCo at 2.8 Å", "Mn₃Ga ends, before relaxing and in one cell of its face, in Mn₃Ga, Mn₃Ga at 1.9 Å", "the potential has no spin, and was given Ni in place of Co and V in place of Mn", "in the search, magnetic YCo₅ kept its bulk's structure throughout", "in the search, magnetic Mn₃Ga kept its bulk's structure throughout"], "other_endings": [], "bonding": "shortest distance across 2.33 Å (Mn–Co, the film's atom first); contacts within 1.17 times their covalent radii and 0.7 Å of both atoms' shortest: Mn–Co 38.3 per nm² at 2.33–2.96 Å, Ga–Co 7.0 per nm² at 2.46–2.56 Å", "magnetism": ["bulk YCo₅ is ferromagnetic, with 0.5 µB on Y (opposed) and 1.7 to 1.8 µB on Co and 7.8 µB for each formula unit, which came lowest from 10 collinear starts in VASP's r²SCAN before it was relaxed, by 117 meV for each magnetic atom; longer and non-collinear orders weren't tried, and the real crystal's may differ", "in our DFT code's spheres, which differ from VASP's, its magnetic atoms nearest the interface have 1.6 to 2.0 µB on Co, against 2.0 to 2.1 µB on Co at the bare face; inside the slab they have 1.8 to 1.9 µB on Co", "bulk Mn₃Ga is ferrimagnetic, with 3.7 µB on Mn (opposed) and 2.9 µB on Mn and 2.0 µB for each formula unit, which came lowest from 10 collinear starts in VASP's r²SCAN before it was relaxed, by 82 meV for each magnetic atom; longer and non-collinear orders weren't tried, and the real crystal's may differ", "in our DFT code's spheres, which differ from VASP's, its magnetic atoms nearest the interface have 3.3 to 4.0 µB on Mn, against 3.9 to 4.0 µB on Mn at the bare face; inside the slab they have 2.9 to 3.7 µB on Mn", "with spins started as in the bulk, the joined cell has 109.1 µB, and its parts 111.1"], "moments_of_the_structures_atoms_bohr_magnetons": [-0.21, 1.95, 1.78, 1.85, 1.86, 1.83, -0.24, 1.87, 1.85, 1.87, 1.86, 1.84, -0.21, 1.9, 1.84, 1.89, 1.95, 1.77, -0.21, 1.95, 1.78, 1.85, 1.85, 1.84, -0.24, 1.86, 1.87, 1.87, 1.86, 1.84, -0.18, 1.9, 1.95, 1.87, 1.87, 1.57, -0.21, 1.95, 1.78, 1.85, 1.85, 1.83, -0.24, 1.87, 1.85, 1.86, 1.87, 1.82, -0.21, 1.9, 1.95, 1.95, 1.89, 1.77, -4.02, 3.83, 3.83, -0.12, -3.61, 3.13, 3.11, -0.1, -3.66, 2.92, 2.91, -0.08, -3.66, 2.93, 2.91, -0.09, -3.63, 2.81, 2.93, -0.09, -3.69, 3.24, 3.2, -0.11, -4.05, 3.57, 3.29, -0.08, -4.02, 3.83, 3.83, -0.12, -3.61, 3.11, 3.13, -0.1, -3.66, 2.91, 2.92, -0.08, -3.66, 2.91, 2.93, -0.09, -3.63, 2.93, 2.81, -0.09, -3.69, 3.2, 3.24, -0.09, -3.53, 3.29, 3.58, -0.08], "structure": {"cell_A": [[3.888, 0.0, 0.0], [0.0, 14.763, 0.0], [0.0, 0.0, 38.4]], "symbols": "Y Co Co Co Co Co Y Co Co Co Co Co Y Co Co Co Co Co Y Co Co Co Co Co Y Co Co Co Co Co Y Co Co Co Co Co Y Co Co Co Co Co Y Co Co Co Co Co Y Co Co Co Co Co Mn Mn Mn Ga Mn Mn Mn Ga Mn Mn Mn Ga Mn Mn Mn Ga Mn Mn Mn Ga Mn Mn Mn Ga Mn Mn Mn Ga Mn Mn Mn Ga Mn Mn Mn Ga Mn Mn Mn Ga Mn Mn Mn Ga Mn Mn Mn Ga Mn Mn Mn Ga Mn Mn Mn Ga", "substrate_atoms": 54, "positions_from_the_learned_potential_A": [[0.0, 2.46, 7.09], [1.94, 0.0, 7.09], [0.0, 0.0, 8.51], [1.94, 1.23, 9.22], [1.94, 3.69, 9.22], [0.0, 2.46, 9.93], [0.0, 0.0, 11.35], [1.94, 2.46, 11.35], [0.0, 2.46, 12.77], [1.94, 3.69, 13.48], [1.94, 1.23, 13.48], [0.0, 4.92, 14.19], [0.0, 2.46, 15.61], [1.94, 0.0, 15.61], [0.0, 0.0, 17.03], [1.94, 1.23, 17.74], [1.94, 3.69, 17.74], [0.0, 2.46, 18.45], [0.0, 7.38, 7.09], [1.94, 4.92, 7.09], [0.0, 4.92, 8.51], [1.94, 6.15, 9.22], [1.94, 8.61, 9.22], [0.0, 7.38, 9.93], [0.0, 4.92, 11.35], [1.94, 7.38, 11.35], [0.0, 7.38, 12.77], [1.94, 8.61, 13.48], [1.94, 6.15, 13.48], [0.0, 9.84, 14.19], [0.0, 7.38, 15.61], [1.94, 4.92, 15.61], [0.0, 4.92, 17.03], [1.94, 6.15, 17.74], [1.94, 8.61, 17.74], [0.0, 7.38, 18.45], [0.0, 12.3, 7.09], [1.94, 9.84, 7.09], [0.0, 9.84, 8.51], [1.94, 11.07, 9.22], [1.94, 13.53, 9.22], [0.0, 12.3, 9.93], [0.0, 9.84, 11.35], [1.94, 12.3, 11.35], [0.0, 12.3, 12.77], [1.94, 13.53, 13.48], [1.94, 11.07, 13.48], [0.0, 14.76, 14.19], [0.0, 12.3, 15.61], [1.94, 9.84, 15.61], [0.0, 9.84, 17.03], [1.94, 11.07, 17.74], [1.94, 13.53, 17.74], [0.0, 12.3, 18.45], [1.02, 7.37, 31.31], [2.97, 9.22, 31.31], [2.97, 12.91, 31.31], [1.02, 11.06, 31.31], [2.97, 11.06, 29.45], [1.02, 12.91, 29.45], [1.02, 9.22, 29.45], [2.97, 7.37, 29.45], [1.02, 14.75, 27.59], [2.97, 9.22, 27.59], [2.97, 12.91, 27.59], [1.02, 11.06, 27.59], [2.97, 11.06, 25.73], [1.02, 12.91, 25.73], [1.02, 9.22, 25.73], [2.97, 14.75, 25.73], [1.02, 14.75, 23.86], [2.97, 9.22, 23.86], [2.97, 12.91, 23.86], [1.02, 11.06, 23.86], [2.97, 11.06, 22.0], [1.02, 12.91, 22.0], [1.02, 9.22, 22.0], [2.97, 14.75, 22.0], [1.02, 14.75, 20.14], [2.97, 9.22, 20.14], [2.97, 12.91, 20.14], [1.02, 11.06, 20.14], [1.02, 14.75, 31.31], [2.97, 1.84, 31.31], [2.97, 5.53, 31.31], [1.02, 3.68, 31.31], [2.97, 3.68, 29.45], [1.02, 5.53, 29.45], [1.02, 1.84, 29.45], [2.97, 14.75, 29.45], [1.02, 7.37, 27.59], [2.97, 1.84, 27.59], [2.97, 5.53, 27.59], [1.02, 3.68, 27.59], [2.97, 3.68, 25.73], [1.02, 5.53, 25.73], [1.02, 1.84, 25.73], [2.97, 7.37, 25.73], [1.02, 7.37, 23.86], [2.97, 1.84, 23.86], [2.97, 5.53, 23.86], [1.02, 3.68, 23.86], [2.97, 3.68, 22.0], [1.02, 5.53, 22.0], [1.02, 1.84, 22.0], [2.97, 7.37, 22.0], [1.02, 7.37, 20.14], [2.97, 1.84, 20.14], [2.97, 5.53, 20.14], [1.02, 3.68, 20.14]], "relaxed_positions_A": [[0.0, 2.46, 7.09], [1.94, 0.0, 7.09], [0.0, 0.0, 8.51], [1.94, 1.23, 9.22], [1.94, 3.69, 9.22], [0.0, 2.46, 9.93], [0.0, 0.0, 11.35], [1.94, 2.46, 11.35], [0.0, 2.46, 12.77], [1.96, 3.72, 13.49], [1.97, 1.24, 13.46], [0.01, 4.92, 14.23], [0.08, 2.46, 15.6], [2.02, 0.0, 15.59], [0.14, 0.0, 17.08], [2.13, 1.2, 17.74], [2.08, 3.65, 17.89], [0.19, 2.36, 18.33], [0.0, 7.38, 7.09], [1.94, 4.92, 7.09], [0.0, 4.92, 8.51], [1.94, 6.15, 9.22], [1.94, 8.61, 9.22], [0.0, 7.38, 9.93], [0.0, 4.92, 11.35], [1.94, 7.38, 11.35], [0.0, 7.38, 12.77], [1.95, 8.62, 13.5], [1.95, 6.15, 13.5], [0.01, 9.84, 14.24], [-0.02, 7.38, 15.63], [1.96, 4.9, 15.69], [0.03, 4.85, 17.2], [1.82, 6.15, 17.81], [1.83, 8.62, 17.81], [-0.21, 7.38, 18.25], [0.0, 12.3, 7.09], [1.94, 9.84, 7.09], [0.0, 9.84, 8.51], [1.94, 11.07, 9.22], [1.94, 13.53, 9.22], [0.0, 12.3, 9.93], [0.0, 9.84, 11.35], [1.94, 12.3, 11.35], [0.0, 12.3, 12.77], [1.97, 13.53, 13.46], [1.96, 11.05, 13.5], [0.04, 14.76, 14.18], [0.08, 12.3, 15.6], [1.96, 9.86, 15.7], [0.03, 9.92, 17.2], [2.09, 11.12, 17.89], [2.13, 13.57, 17.74], [0.19, 12.41, 18.33], [0.98, 7.38, 31.33], [2.92, 9.22, 31.33], [2.92, 12.91, 31.33], [0.98, 11.07, 31.33], [2.92, 11.07, 29.47], [0.98, 12.91, 29.47], [0.98, 9.22, 29.47], [2.92, 7.38, 29.47], [0.98, 14.76, 27.61], [2.92, 9.22, 27.61], [2.92, 12.91, 27.61], [0.98, 11.07, 27.61], [2.92, 11.07, 25.74], [0.98, 12.91, 25.74], [0.98, 9.22, 25.74], [2.92, 14.76, 25.74], [0.94, 14.76, 23.88], [2.94, 9.22, 23.9], [2.88, 12.92, 23.88], [0.97, 11.07, 23.87], [2.91, 11.05, 22.01], [0.87, 12.96, 22.02], [1.03, 9.18, 22.02], [2.82, 14.76, 21.94], [0.74, 14.76, 19.77], [3.03, 9.23, 19.94], [2.67, 12.87, 20.12], [0.96, 10.98, 20.18], [0.98, 14.76, 31.33], [2.92, 1.84, 31.33], [2.92, 5.53, 31.33], [0.98, 3.69, 31.33], [2.92, 3.69, 29.47], [0.98, 5.53, 29.47], [0.98, 1.84, 29.47], [2.92, 14.76, 29.47], [0.98, 7.38, 27.61], [2.92, 1.84, 27.61], [2.92, 5.53, 27.61], [0.98, 3.69, 27.61], [2.92, 3.69, 25.74], [0.98, 5.53, 25.74], [0.98, 1.84, 25.74], [2.92, 7.38, 25.74], [1.01, 7.38, 23.89], [2.89, 1.83, 23.88], [2.94, 5.53, 23.9], [0.97, 3.69, 23.87], [2.91, 3.71, 22.01], [1.03, 5.57, 22.02], [0.87, 1.79, 22.02], [3.01, 7.38, 21.99], [1.22, 7.38, 20.1], [2.67, 1.89, 20.12], [3.03, 5.52, 19.93], [0.96, 3.77, 20.19]], "largest_force_eV_per_A": 0.069}, "run_times": ["structure search with the learned potential PET-MAD and D3 (110 atoms): 117 s on 16 vCPUs (AMD EPYC).", "r²SCAN+rVV10 relaxation of a slab in our DFT code, 3 runs (54 to 110 atoms): 132 to 2,914 s each on 16 vCPUs (AMD EPYC, Intel Xeon).", "r²SCAN+rVV10 single point of a slab in our DFT code (110 atoms): 1,121 s on 60 vCPUs (Intel Xeon).", "r²SCAN+rVV10 single point of a slab in our DFT code, 2 runs (54 to 56 atoms): 74 to 114 s each on 16 vCPUs (AMD EPYC)."]}